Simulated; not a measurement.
{"formula": "La6Au2CN", "space_group": "P2_1/c", "property": "Mössbauer parameters", "of": {"nucleus": "197Au"}, "method": {"name": "r²SCAN", "program": "dft", "known_error": "Those of linear gold(I) were 11 to 38% too small, and those of square-planar gold(III) up to 1.9 mm/s off, most of all where the measured one is near zero."}, "notes": ["Spin–orbit coupling is left out, which can move the gradients at and beside Au. In our tests it moved some heavy elements' by next to nothing, and Bi's in Bi₂Se₃ by over half.", "The line was fitted to shifts from −1.47 to +2.45 mm/s, so one outside that range may be further off."], "structure": {"cell": {"a": 7.045, "b": 7.327, "c": 12.344, "beta": 124.51}, "sites": [["La", "4e", 0.153, 0.0271, 0.2498], ["La", "4e", 0.253, 0.709, 0.0489], ["La", "4e", 0.3464, 0.2119, 0.0492], ["Au", "4e", 0.2783, 0.0584, 0.752], ["C", "2a", 0, 0, 0], ["N", "2d", 0.5, 0, 0.5]], "relaxed_in": "r²SCAN", "starting_structure": "a calculated one from the Alexandria database"}, "values": {"sites": {"Au": {"isomer_shift_mm_per_s": null, "quadrupole_splitting_mm_per_s": 0.66, "Vzz_1e21_V_per_m2": 6.2, "asymmetry": 0.17, "Vzz_axis": "at 67° to its shortest bond (to La)"}}}, "ground_state": {"method": "r²SCAN", "program": "dft", "energy_above_hull_meV_per_atom": 15, "magnetic_order": "none"}, "notes_on_the_results": {"notes": ["The parameters are for atoms at rest. Velocities are for the γ ray of 77.3 keV. The splitting has the sign of eQVzz, for the ground level's tabulated quadrupole moment Q of +547 mb (Stone, IAEA, INDC(NDS)-0833, 2021).", "At Au the isomer shift comes out as +6.82 mm/s.", "By Löwdin's projections in the DFT code, Au's d orbitals hold 9.53 electrons, and dxy + dx²−y² − (dxz + dyz)/2 − dz² is 0.00, with z along the axis of Vzz. These counts move charge from anions to cations, so they compare only between sites with like neighbours, and to about 0.03 electron. A positive imbalance makes Vzz more positive, but uneven p orbitals, which aren't counted, often outweigh it.", "The isomer shift is against a source in Pt, from the density at the nucleus by a straight line that is fitted to the measured shifts of 12 sites. It misses those by nearly a fifth of their range, so the shift isn't given as a value."]}, "run_times": {"this_property": ["r²SCAN single point with electric field gradients (20 atoms, 378 k-points): 51 s on 16 vCPUs (Intel Xeon).", "r²SCAN single point with electric field gradients on a coarser k-mesh as a check (20 atoms, 200 k-points): 3.8 min on 4 vCPUs (Intel Xeon).", "r²SCAN single point (20 atoms, 200 k-points): 42 s on 16 vCPUs (AMD EPYC).", "Together these used 40 vCPU-minutes."]}}